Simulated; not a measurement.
{"formula": "FeCo2", "space_group": "C2/m", "property": "orbital make-up of the electronic states", "method": {"name": "r²SCAN, with Löwdin's projections of the states", "program": "our DFT code", "known_error": "In our tests on 61 crystals, our DFT code and VASP agreed within 0.05 eV on a centre and 1 point on a share nine times in ten, but another choice of orbitals often changes a share by 10 to 60% of itself, and typically moves a centre by 0.1 eV, or by 0.3 for an early metal's d and 0.7 for a metal's p."}, "notes": ["Our DFT code projects the states on free atoms' orbitals, made orthogonal by Löwdin's method, and our own script averages over energy, so counts and shares are approximate.", "A shell's centre is the mean energy of the middle 80% of its filled states, over all its element's atoms, and its marks are the means around their 10% and 90% points. Its count includes its share of the bonds, so a formally empty shell has one too.", "Energies are from the Fermi level, and states are counted down to −12 eV. A shell may have gaps between its marks, so its centre is a mean and needn't be a level. Weight in a distant band can pull a mark far out, and the centre too.", "Densities of states are of both spins, and are converged to about 5%, except beside narrow peaks and in dips. Those at the Fermi level are averaged over about 0.1 eV, so beside a steep edge they take in its tail.", "The rest of the states lies in shells that aren't named, such as most elements' outer s, or in no orbital, as between the atoms. Most metals' empty p shells aren't projected on, so their neighbours' counts and shares take in part of that weight.", "The remaining notes are on the crystal's structure and ground state.", "r²SCAN puts the magnetic metals Cr, Fe and Co too low in energy beside many of their compounds, so one that has been made can seem unstable, most of all where that element is among its competing phases.", "r²SCAN can give a metal moments that are too large, or that the real one lacks, and can choose the wrong order."], "caution": "The crystal's structure or ground state is in some doubt; see the notes after the results.", "values": {"filled_shells": {"Fe 3d": {"electrons_per_atom": 6.7, "centre_eV": -3.17, "lower_mark_eV": -5.3, "upper_mark_eV": -1.4}, "Co 3d": {"electrons_per_atom": 7.7, "centre_eV": -3.13, "lower_mark_eV": -5.2, "upper_mark_eV": -1.4}}, "states_at_the_fermi_level_per_eV_per_atom": 0.67, "mean_states_per_eV_per_atom_in_ranges_from_the_fermi_level": {"−1.5 to 0 eV": 0.53, "−0.3 to 0 eV": 0.62, "0 to 0.3 eV": 0.74, "0 to 1.5 eV": 1.08}, "shares_at_the_fermi_level_percent": {"Co 3d": 67, "Fe 3d": 18, "the rest": 14}, "states_at_the_fermi_level_per_eV_per_atom_of_its_element": {"Fe 3d": 0.37, "Co 3d": 0.68}}, "structure": {"cell": {"a": 8.948, "b": 2.814, "c": 5.656, "beta": 108.7}, "sites": [["Fe", "4i", 0.1644, 0, 0.0857], ["Co", "4i", 0.1685, 0, 0.5846], ["Co", "4i", 0.5018, 0, 0.7496]], "relaxed_in": "r²SCAN", "starting_structure": "a calculated one from the Alexandria database"}, "ground_state": {"method": "r²SCAN", "program": "our DFT code", "energy_above_hull_meV_per_atom": 38, "magnetic_order": "ferromagnetic"}, "notes_on_the_results": {"notes": ["Within 1.5 eV of the Fermi level the density of states, per eV and atom and averaged over about 0.1 eV, is highest (1.58) at +1.45 eV. Within 1.5 eV of the Fermi level it is lowest (0.33) at −0.80 eV.", "The remaining notes are on the crystal's structure and ground state.", "Another structure of this formula, one from Alexandria in space group P4/mmm, lies 27 meV per atom below the crystal."]}, "run_times": {"this_property": ["Our DFT code, r²SCAN single point with density of states (6 atoms, 1,183 k-points, 6,912-point k-mesh for the density of states, spin-polarised): 2.5 min on 16 vCPUs (Intel Xeon)."]}}